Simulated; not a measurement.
{"formula": "Rb3Bi2Cl9", "space_group": "P321", "property": "effective masses", "method": {"name": "r²SCAN+rVV10 without spin–orbit coupling or phonons, as the bare bands' conductivity masses, averaged over each edge's carriers at 300 K", "program": "The DFT code and BoltzTraP2 26.3.1", "known_error": "Without spin–orbit coupling, masses in compounds of Tl, Pb, Bi, Po or At can be far off, and in our tests on two lead chalcogenides were about four times the measured ones or more."}, "notes": ["A carrier's mass is the harmonic mean over directions.", "The distance to the next band is the least at one k-point, among the states within 0.1 eV of the edge.", "Spin–orbit coupling on its heavy atoms can change the masses markedly.", "Coordinates of k are in the reciprocal axes of the conventional cell.", "The remaining notes are on the crystal's structure and ground state.", "Without spin–orbit coupling, the gap in r²SCAN+rVV10 of a compound of Pb, Bi or Po can be far wider than the real one, as it is in PbTe and Bi₂Te₃.", "With spin–orbit coupling a gap in r²SCAN+rVV10 is usually too narrow, so it needn't be nearer the real one than the gap without."], "caution": "Some of these results are doubtful; see the notes after them.", "values": {"electron_mass_mₑ": 0.79, "electron_masses_by_direction_mₑ": {"in the ab plane": 0.77, "along c": 0.83}, "electron_density_of_states_mass_mₑ": 1.5, "effective_density_of_conduction_states_at_300_K_per_cm3": 4.4e+19, "conduction_bottom_at": "Γ", "distance_to_the_next_conduction_band_eV": 0.0, "hole_mass_mₑ": 1.3, "hole_masses_by_direction_mₑ": {"in the ab plane": 2.9, "along c": 0.65}, "hole_density_of_states_mass_mₑ": 2.3, "effective_density_of_valence_states_at_300_K_per_cm3": 8.8e+19, "valence_top_at": "Γ", "distance_to_the_next_valence_band_eV": 0.94}, "structure": {"cell": {"a": 7.473, "c": 9.313}, "sites": [["Rb", "1a", 0, 0, 0], ["Rb", "2d", "1/3", "2/3", 0.3509], ["Bi", "2d", "1/3", "2/3", 0.8109], ["Cl", "3e", 0.4438, 0, 0], ["Cl", "6g", 0.1366, 0.8042, 0.6614]], "relaxed_in": "r²SCAN+rVV10", "starting_structure": "a calculated one, made by putting other elements into a structure from the Materials Project or the Crystallography Open Database and relaxing it with the learned potential PET-OMat"}, "ground_state": {"method": "r²SCAN+rVV10", "program": "dft", "energy_above_hull_meV_per_atom": 34, "magnetic_order": "none"}, "notes_on_the_results": {"notes": ["With spin–orbit coupling the conduction bottom is at a point near k = (0, 0, 0.46), so the electrons' masses may differ from these.", "The remaining notes are on the crystal's structure and ground state.", "Another structure of this formula, one built by analogy with a form of Rb₃Bi₂Br₉, in space group P2_1/c, lies 20 meV per atom below the crystal."]}, "run_times": {"this_property": ["r²SCAN+rVV10 single point with band energies, 6 runs (14 atoms, 18 k-points): from 9 s (bands at 24 k-points) to 89 s (bands at 320 k-points) on 16 vCPUs (Intel Xeon), summing to 3.7 min.", "BoltzTraP2, band interpolation and Boltzmann transport (14 atoms, 5 bands, 404 irreducible k-points): 8 s on 4 vCPUs (Intel Xeon).", "Together these used 59 vCPU-minutes."]}}